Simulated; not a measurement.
{"formula": "Ag2CdGeTe3Se", "space_group": "Cm", "property": "point defect", "of": {"defect": "Cr on Ge's site"}, "method": {"name": "DD-RSH-CAM supercell at one k-point, with the atoms held where r²SCAN+rVV10 left them after a search in PBEsol, and corrected for its size", "program": "Our DFT code for the hybrid's energies, with VASP 6.6.1 for the search and the defect's orbitals, our DFT code for the band gap and the permittivities, and pydefect 0.10.1 for the correction", "known_error": "Only four levels of V to Ni in semiconductors were checked, which were 0.5 eV from measured ones on average and up to 1.2. Those checks against measurement, and any on this hybrid's levels in the notes, took its energies from VASP, and weren't repeated with our DFT code's, which are used here."}, "notes": ["Those differ slightly, which adds to the error of any difference between the runs, and can by itself fail a check.", "Where Cr has a partly filled d or f shell, its levels are less sure, since its structures and spins come from semilocal functionals, and a hybrid too can misplace such a shell.", "Only the nearest neighbours are listed, so longer bonds may be left out.", "The remaining notes are on the crystal's structure and ground state.", "The ground state's two gaps alone don't show whether spin–orbit coupling has inverted the bands.", "r²SCAN+rVV10 puts Cu's and Ag's filled d levels too high, so such a compound's gap is typically 0.6 to 1.1 eV too narrow, and can close.", "With spin–orbit coupling a gap in r²SCAN+rVV10 is usually too narrow, unless the bands are inverted, so it needn't be nearer the real one than the gap without."], "caution": "Some of these results are doubtful; see the notes after them.", "structure": {"cell": {"a": 8.714, "b": 8.848, "c": 7.561, "beta": 124.39}, "sites": [["Ag", "4b", 0, 0.2339, 0], ["Cd", "2a", 0.5094, 0, 0.4776], ["Ge", "2a", 0.0196, 0, 0.4802], ["Te", "2a", 0.6554, 0, 0.2217], ["Te", "4b", 0.1229, 0.234, 0.7317], ["Se", "2a", 0.1312, 0, 0.2537]], "relaxed_in": "r²SCAN+rVV10", "starting_structure": "a calculated one from the Open Quantum Materials Database"}, "values": {"host_band_gap_eV": 0.78, "stable_charges": [0, -1], "transition_levels": [{"charges": "0/-1", "above_valence_band_eV": 0.24, "below_conduction_band_eV": 0.54}]}, "ground_state": {"method": "r²SCAN+rVV10", "program": "our DFT code", "energy_above_hull_meV_per_atom": 27, "magnetic_order": "none"}, "notes_on_the_results": {"notes": ["Charges from +2 to −2 were calculated, in a supercell of 48 atoms whose images lie 11.6 Å apart. There, at one mean-value k-point, away from Γ, VASP relaxed 27 defect structures with PBEsol, and then, with r²SCAN+rVV10, the best at each charge that the defect held. A relaxation stops, often at its first step in the second functional, once it is predicted to gain under 4 meV more in the first or 8 meV in the second, and that gain is counted. One that runs out of steps may have up to 50 meV left. The size correction (after Kumagai and Oba) uses a static permittivity of 11.3 to 12.0 by axis, from our DFT code's perturbation theory with r²SCAN. That functional gives this crystal a direct gap of only 0.30 eV, so the permittivity is a rough one, from a coarse k-mesh that avoids the points of high symmetry.", "VASP then ran DD-RSH-CAM on five of the defect's structures and on the perfect cell, with the atoms held. Those are the states that were stable in r²SCAN or might become so, with any other spin that lay lowest in PBEsol but that neither of the two could hold, and the hybrid hasn't tested any other charge. The valence-band top is the perfect cell's highest level, moved by r²SCAN's step from its k-point to the true top, and the gap of 0.8 eV is DD-RSH-CAM's by our DFT code. These values leave out spin–orbit coupling, which narrows the ground state's gap by 0.11 eV. DD-RSH-CAM's share of exact exchange falls from 100% at short range to 9% at long range, which is the inverse of the crystal's electronic permittivity, and is half way between at 0.4 Å. Our DFT code then ran each of VASP's DD-RSH-CAM supercells again, with its own PAW files, starting from VASP's spins, and sought no other spin. The hybrid's energies and forces, the potentials for its size corrections and the perfect cell's levels are all our DFT code's. VASP's runs give only the shapes and heights of the defect's orbitals, which decide whether a state counts, and the atoms' shares of the spin.", "As the Fermi level rises through the gap, the defect's charge goes from 0 to −1. (0/−1) lies 0.24 eV above the valence-band top and 0.54 eV below the conduction-band bottom. No positive state was found to be stable in the gap (though the crossing (+1/0) lies only 0.20 eV inside the valence band).", "Counting from the valence-band top, the study from r²SCAN+rVV10's energies, in HSE06's gap of 0.6 eV, has (0/−1) at 0.58 eV. That puts (0/−1) 0.06 eV below HSE06's conduction-band bottom.", "At a charge of 0, with two unpaired electrons and 69% of the atoms' spin on one Cr, it has 1 Se at 2.35 Å and 3 Te at 2.59 Å, where Ge had 1 Se at 2.40 Å and 3 Te at 2.61 Å. At a charge of −1, with three unpaired electrons and 83% of the atoms' spin on one Cr, it has 1 Se at 2.40 Å and 3 Te at 2.61 to 2.65 Å, where Ge had 1 Se at 2.40 Å and 3 Te at 2.61 Å.", "In DD-RSH-CAM some of the charge is in a band at a charge of +2, so that state is left out.", "At a charge of +1, DD-RSH-CAM leaves a force of 1.1 eV/Å, net of any in the perfect cell, on an atom of a localised state that misses being stable by 0.20 eV, so that state might gain up to some tenths of an eV by relaxing."]}, "run_times": {"this_property": ["Our DFT code, r²SCAN DFPT permittivity and Born charges with their ground state, 2 runs (8 atoms): 3.3 min (32 k-points) and 8.8 min (180 k-points, 10×10×10 k-mesh for the field's response in a reduced basis) on 16 vCPUs (AMD EPYC).", "Our DFT code, r²SCAN DFPT permittivity and Born charges with their ground state (8 atoms, 720 k-points, further k-points of its own for the field's response): 4.4 min on 16 vCPUs (AMD EPYC).", "Our DFT code, RPA@r²SCAN dielectric matrix at one q-point with its ground state (8 atoms, 2 k-points, 1,003 empty bands, 150 eV screening cutoff): 24 s on 16 vCPUs (AMD EPYC).", "Our DFT code, DD-RSH-CAM single point, 2 runs (8 atoms, 75 k-points): 3.0 to 3.5 min each on 16 vCPUs (AMD EPYC).", "Our DFT code, DD-RSH-CAM's screened stand-in single point with band energies, 2 runs (8 atoms, 75 k-points): 4.3 min (bands at 3 k-points) and 4.7 min (bands at 5 k-points) on 16 vCPUs (AMD EPYC).", "Our DFT code, r²SCAN single point, 2 runs (8 atoms): 9 s (36 k-points) and 26 s (180 k-points) on 4 vCPUs (AMD EPYC).", "Our DFT code, r²SCAN single point with band energies (8 atoms, 100 k-points, bands at 147 k-points): 17 s on 16 vCPUs (AMD EPYC).", "Our DFT code, r²SCAN single point with band energies, 3 runs (8 atoms): from 18 s (75 k-points, bands at 4 k-points) to 22 s (100 k-points, bands at 30 k-points) on 4 vCPUs (AMD EPYC), summing to 59 s.", "Our DFT code, HSE06 single point with band energies, 2 runs (8 atoms, 75 k-points): 2.5 min (bands at 3 k-points) and 5.2 min (bands at 5 k-points) on 16 vCPUs (AMD EPYC).", "Our DFT code, HSE06 single point (8 atoms, 75 k-points): 2.1 min on 16 vCPUs (AMD EPYC).", "Our DFT code, r²SCAN DFPT Γ-point phonons with their ground state (8 atoms, 32 k-points): 12 min on 16 vCPUs (AMD EPYC).", "pydefect, finite-size charge corrections, 33 runs: 2 to 4 s each on 4 vCPUs, summing to 79 s.", "Our DFT code, DD-RSH-CAM single point of a supercell, 6 runs (48 atoms, 1 k-point): from 3.7 min to 40 min (spin-polarised) on 4 vCPUs (Intel Xeon), summing to 1.9 h.", "Its runs, timed or not, include those on the perfect crystal, and the semilocal search for the defect's structures."]}}